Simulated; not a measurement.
{"formula": "Zr9Co2P4", "space_group": "P4/mbm", "property": "relaxed structure and formation energy", "method": {"name": "r²SCAN", "program": "dft", "known_error": "On magnetic metals in our tests, it missed measured formation enthalpies by 0.08 eV per atom and volumes by 2% on average. Its competing phases and elements may have used any of our builds. Put on one zero, their energies agreed within 0.13 meV per atom in nine of ten, but about one magnetic run in fifty ended in another state."}, "notes": ["A learned potential took the relaxation's first steps, and DFT finished it. No distortion of lower symmetry was looked for, except any that an order of spins or orbitals brings, so the crystal may be unstable against one.", "The hull is built from a list of measured and predicted phases of these elements, in the same method. Most of those were relaxed by a learned potential and then loosely by DFT, which in a few left the potential's cell as it was.", "In our tests the cohesive energies of 22 transition metals missed by 0.4 eV per atom on average, and a compound carries its elements' errors in proportion.", "The states at the Fermi level are averaged over about 0.1 eV.", "A label such as Zr1 counts that element's sites, in the structure's order.", "The formation energy is relative to ω-Zr (lower in r²SCAN than its usual form), ferromagnetic fcc Co (lower in r²SCAN than its usual form) and black P (measured enthalpies usually start from red P or else from white P, which lies higher).", "Our list of phases has no other structure of this formula, so none was compared.", "The relaxed crystal is itself among the listed phases, one from the Materials Project.", "r²SCAN puts the magnetic metals Cr, Fe and Co too low in energy beside many of their compounds, so one that has been made can seem unstable, most of all where that element is among its competing phases. In our tests, the formation energies of CoSb, Co₂P, Zr₂Co, HfCo₂, FeGe, FeSi and Cr₃Si lay about 0.1 to 0.2 eV per atom above measured ones, but those of Pt's alloys with Cr or Fe (CrPt₃, FePt, FePt₃ and Fe₃Pt) lay about as far below.", "r²SCAN can give a metal moments that are too large, or that the real one lacks, and can choose the wrong order."], "structure": {"cell": {"a": 12.087, "c": 3.676}, "sites": [["Zr", "2a", 0, 0, 0], ["Zr", "4g", 0.0976, 0.5976, 0], ["Zr", "4h", 0.3796, 0.8796, 0.5], ["Zr", "8j", 0.1054, 0.8197, 0.5], ["Co", "4g", 0.2502, 0.7502, 0], ["P", "8i", 0.0559, 0.2254, 0]], "relaxed_in": "r²SCAN", "before_relaxation": {"source": "a calculated one from the Materials Project", "space_group": "P4/mbm", "cell": {"a": 12.087, "c": 3.669}, "sites": [["Zr", "2a", 0, 0, 0], ["Zr", "4g", 0.0972, 0.5972, 0], ["Zr", "4h", 0.3786, 0.8786, 0.5], ["Zr", "8j", 0.1041, 0.8193, 0.5], ["Co", "4g", 0.2501, 0.7501, 0], ["P", "8i", 0.057, 0.225, 0]]}}, "values": {"formation_energy_eV_per_atom": -1.025, "energy_above_hull_meV_per_atom": 3, "cohesive_energy_eV_per_atom": 5.97, "band_gap_eV": 0.0, "states_at_fermi_level_per_eV_per_atom": 0.58, "unenhanced_sommerfeld_coefficient_mJ_per_K2_per_mol_of_atoms": 1.37, "density_g_per_cm3": 6.57, "volume_Å3_per_atom": 17.9, "magnetic_order": "antiferromagnetic", "kind_of_order_is_decided_in_this_method": true, "net_moment_μB_per_formula_unit": 0.0, "dimensions_of_bonding": 3, "is_polar": false, "nearest_neighbours_Å": {"Co–P": 2.36, "Zr–Co": 2.61, "Zr–P": 2.73}, "neighbours": {"Zr1": "4 P at 2.81 Å and 10 Zr (8 at 3.12 and 2 at 3.68 Å)", "Zr2": "1 Co at 2.61 Å, 2 P at 2.83 Å and 11 Zr at 3.22 to 3.68 Å", "Zr3": "4 P at 2.73 Å, 2 Co at 2.88 Å and 10 Zr at 3.22 to 3.68 Å", "Zr4": "2 Co at 2.67 Å, 4 P (2 at 2.73 and 2 at 2.78 Å) and 11 Zr at 3.12 to 3.68 Å", "Co": "2 P at 2.36 Å (105° apart) and 7 Zr (1 at 2.61, 4 at 2.67 and 2 at 2.88 Å)", "P": "1 Co at 2.36 Å and 8 Zr at 2.73 to 2.83 Å"}, "shortest_distances_of_other_pairs_Å": {"Co–Co": 3.68}, "lowest_mixture_of_other_formulas": [{"formula": "Zr7P4", "space_group": "C2/m", "share_of_atoms": 0.733, "formation_energy_eV_per_atom": -1.286, "structure_is_from": "the Materials Project"}, {"formula": "ZrCo", "space_group": "Pm-3m", "share_of_atoms": 0.267, "formation_energy_eV_per_atom": -0.318, "structure_is_from": "the Materials Project"}], "energy_above_that_mixture_meV_per_atom": 3}, "notes_on_the_results": {"notes": ["Through their 4 P, Zr1 and Zr4 each share edges with 8 Zr, and corners with 12 Zr (Zr–P–Zr 72 to 142°). Through its 2 P, Zr2 shares corners with 14 Zr (Zr–P–Zr 71 to 138°). Through its 4 P, Zr3 shares edges with 6 Zr, and corners with 16 Zr (Zr–P–Zr 71 to 142°). That count leaves out Co."]}, "run_times": {"relaxation_and_ground_state": ["The learned potential PET-OMat, first guess at the structure, which DFT may not use (30 atoms): 10 s on 4 vCPUs (AMD EPYC).", "r²SCAN single point (30 atoms, 16 k-points, spin-polarised): 60 s on 4 vCPUs (Intel Xeon).", "r²SCAN single point, 14 runs: from 12 s (30 atoms, 108 k-points, light settings) to 3.4 min (60 atoms, 80 k-points, spin-polarised) on 16 vCPUs, summing to 20 min.", "r²SCAN relaxation, 2 runs (spin-polarised): 53 s (30 atoms, 80 k-points, 7 steps) and 86 s (60 atoms, 45 k-points, 5 steps) on 16 vCPUs.", "r²SCAN single point with band energies (60 atoms, 80 k-points, bands at 33 k-points, spin-polarised): 2.3 min on 16 vCPUs (AMD EPYC).", "Together these used 6.7 vCPU-hours."]}}